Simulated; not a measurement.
{"title": "AlCl₃(g) → AlCl₂* + Cl*, at two bonded surface atoms (bare Al and bare N) on AlN(11-20)", "sort": "dissociative adsorption", "process": "epitaxy on AlN from the vapour, or its doping, pretreatment or contamination", "equation": "AlCl₃(g) → AlCl₂* + Cl*", "surface": "AlN(11-20): the unreconstructed a-plane. It is clean. The site is two bonded surface atoms (Al and N), which are bare. In the equation, * marks a group on the surface.", "molecules": ["aluminium trichloride"], "series": [{"series": "dissociative adsorption, as the reaction changes (crystal: AlN; face: (11-20); cover of the other sites: none; at two bonded surface atoms (bare Al and bare N))", "what_changes": "the reaction", "here": "AlCl₃(g) → AlCl₂* + Cl*"}, {"series": "dissociative adsorption, as the crystal changes (reaction: AlCl₃(g) → AlCl₂* + Cl*; face: (11-20); cover of the other sites: none; site: two bonded surface atoms)", "what_changes": "the crystal", "here": "AlN, at two bonded surface atoms (bare Al and bare N)"}, {"series": "dissociative adsorption, as the face changes (reaction: AlCl₃(g) → AlCl₂* + Cl*; crystal: AlN; cover of the other sites: none)", "what_changes": "the face", "here": "(11-20), at two bonded surface atoms (bare Al and bare N)"}], "method": {"slab": "The slab has 5 atomic layers, and was built at the bulk's r²SCAN+rVV10 lattice constants. Its lowest layer is held, as is the underside's ending of H. The top's reconstruction and cover were chosen, and weren't tested against others. For this record DFT relaxed all but the 32 held atoms of the slab's 96 (Al₄₀N₄₀H₁₆), in a periodic cell of 10.75 by 9.95 Å at 90° (1.07 nm²) that is 22.5 Å high. Any DFT that went into making the slab beforehand, as for its lattice constants, was done in our DFT code, another plane-wave PAW code.", "dft": "Plane-wave PAW DFT in VASP 6.6.1, with a cutoff of 500 eV, a 2×2 mesh of k-points shifted from Γ by 0.5 and 0.5 of a step, Gaussian smearing of 0.02 eV and a dipole correction. Each gas is one molecule in a box, at the same cutoff. The PAW datasets are VASP's Al, Cl_h, H_GW and N_GW_new, whose projectors are applied in real space on slabs. Structures were converged on r²SCAN+rVV10's own forces, to 0.03 eV/Å unless a doubt says otherwise, by our optimiser, in which a learned potential only chooses the next point. Each energy is then a single point from a fresh start, with its total moment held at a whole number. Where a closed shell on a slab had orbitals that polarise easily, or a narrow gap, a start with opposed moments was tried too, and a triplet if that won, if the gap was narrow or, in r²SCAN+rVV10, if one atom had filled and empty levels close together. A molecule with a small gap was tried at other total moments. Other methods began from r²SCAN+rVV10's moments, and on a slab kept an open shell's total. The lowest state is given, and that search can miss a lower one. The values in HSE06-D3(BJ), rev-vdW-DF2 and RPBE are such single points on r²SCAN+rVV10's structures, and not those methods' own minima or saddles. RPBE has no dispersion term, so can put a state that dispersion binds, as it does a large adsorbed molecule, far too high. Short launches in RPBE start each run, seed its spins, and print the charges of r²SCAN+rVV10's orbitals, which they then hold still. Their energies and forces, of which VASP can warn, aren't used.", "search": "Paths were searched with the potential PET-MAD (PET-MAD-S 1.6, learned from r²SCAN without spin), with D3(BJ) added. From 2 choices of reacting atoms it relaxed 101 poses with the bonds half made, tried to climb from 21 of them to saddles, and drove the bonds from 10 other starts, and found 19 paths, repeats included. The choices were of these sorts: AlCl₂ goes to the Al atom and Cl to the N atom; AlCl₂ goes to the N atom and Cl to the Al atom. 2 of the lowest paths were then tried in DFT. The record gives one that runs downhill from the gas if there is one, and otherwise the lowest, preferring those without side reactions. Each saddle has a negative curvature in DFT, and was followed down on both sides. A lower path, or another reaction altogether, may exist. Any barrier between the gas and the path's start wasn't searched for in DFT.", "zero_point_terms": "They are harmonic, from the vibrations of 10 atoms at and around the reacting bonds, with all the others held. Each is for r²SCAN+rVV10's own states, and needn't suit a method whose value is between others. DFT's are from central differences of 0.03 Å, which soften the turning of an X–H, so that a free H₂'s or HF's reads up to about 200i cm⁻¹. "}, "known_errors": ["This sort of step missed our check against measurements. Against 3 measured activation energies of hydrides' and HCl's sticking on Si(001) and Ge(001), with zero-point terms added and the lowest of our mechanisms for each, r²SCAN+rVV10 was off by 0.33 eV on average (98% of their mean size), and too low in each. On the same structures the error was 0.26 eV (77%) in HSE06-D3(BJ), 0.21 eV (62%) in rev-vdW-DF2, 0.19 eV (57%) in RPBE. An apparent activation energy of sticking is only a rough measure of the saddle's energy from the gas. These checks, and any counts of repeated searches, are from calculations in our DFT code, another code. On our DFT code's structures for 81 cases, VASP's barriers and energies differed from that code's by a mean 0.016 eV in r²SCAN+rVV10 (1.4% of their mean size), by 0.009 eV or less in HSE06-D3(BJ) and RPBE (under 1%), and by 0.031 eV in rev-vdW-DF2 (3%). In the 38 quickest of 64 cases that were repeated whole, r²SCAN+rVV10's values differed by a median 0.013 eV (1%). But three of those searches ended with another path or site, and had values up to fourfold, or 1.5 eV, apart.", "In 94 random steps of this kind, a second search with two to four times the tries found a path more than 0.1 eV lower, or one with no barrier, in 6, where barriers averaged 1.0 eV. Six slower ones hadn't ended, and neither search can find a mechanism that wasn't among its routes.", "In our DFT code, a finer k-mesh moved barriers and reaction energies by under 0.01 eV on average (under 1%), and by 0.17 eV at most.", "Energies are electronic ones, extrapolated to no smearing, with no zero-point, thermal or entropy terms and no spin–orbit coupling. They hold for this slab and coverage, and the slab's size wasn't varied for this case."], "reacting_bonds": {"site_and_mechanism": "AlCl₂ goes to the N atom and Cl to the Al atom", "bonds_to_form": ["Al97–N7", "Cl98–Al10"], "bonds_to_break": ["Al97–Cl98"]}, "outcome": "Two saddles were found on the path.", "values": [{"quantity": "barrier", "definition": "The energy of saddle 1 less that of the adsorbed complex. It's the path's largest rise from a minimum to a later saddle. The path itself starts 0.07 eV above the latter, and no barrier between those two was calculated.", "eV": null}, {"quantity": "saddle's energy from the gas", "definition": "The energy of saddle 1 less that of the reactants apart. It's negative where the saddle lies below the gas's level.", "eV": null}, {"quantity": "reverse barrier", "definition": "The energy of saddle 1 less that of intermediate 2. It's the largest such rise on the way back from the path's end.", "eV": null}, {"quantity": "adsorption energy", "definition": "The energy of the adsorbed complex less that of the reactants apart. It's negative where the gas binds, before it reacts. Only places near the reacting sites were searched.", "eV": {"r²SCAN+rVV10": -3.87, "HSE06-D3(BJ)": -4.1, "rev-vdW-DF2": -3.56, "RPBE": -2.36}, "agreement": "The slab's 3 methods with dispersion agree on the sign, and span 0.54 eV, or 14% of r²SCAN+rVV10's value. RPBE, without dispersion, has the same sign as r²SCAN+rVV10.", "zero_point_term_to_add_eV": {"r²SCAN+rVV10": 0.05}}, {"quantity": "reaction energy", "definition": "The energy of the path's end less that of the reactants apart. It's negative where the step releases energy. The product is the minimum in which this path ends, and may not be the lowest.", "eV": {"r²SCAN+rVV10": -2.57, "HSE06-D3(BJ)": -2.93, "rev-vdW-DF2": -2.37, "RPBE": -1.1}, "agreement": "The slab's 3 methods with dispersion agree on the sign, and span 0.56 eV, or 22% of r²SCAN+rVV10's value. RPBE, without dispersion, has the same sign as r²SCAN+rVV10.", "zero_point_term_to_add_eV": {"r²SCAN+rVV10": 0.01}}], "notes": ["Where two minima follow each other on the path, the saddle between them wasn't located. They can differ in conformation or in bonding.", "No rate is given, since the barrier or the vibrations that were calculated don't support one.", "HSE06-D3(BJ)'s exact exchange is on VASP's coarser grid (PRECFOCK = Fast). "], "states": {"about": "All of these are r²SCAN+rVV10's, unless a key names another method. An atom's number is its place in the cell, and a bonded neighbour is any atom within about 1.3 times the sum of the covalent radii, which at a saddle can be a mere contact. Energies count from the surface before the step, with any arriving gas far away. An imaginary wavenumber is from DFT's curvature along a direction that the optimiser's model gave, so its size is roughly a lower limit. A slab's gap and edges are those of the whole thin slab at its k-points, surface states and underside included, so they aren't the material's own. Those points omit Γ, so they can overstate even the slab's gap, and serve only to compare states. Where a molecule has no bound empty level, its LUMO is a state of its box. The dipole is the whole cell's, and is positive where its positive end is on top. Bader's charges are from VASP's smooth valence density, in basins that critic2 found, and in tests lay up to 0.23 e from those of our DFT code (about 6% of Si's, and 10% of H's). ", "in_order": [{"state": "the surface before the step", "is": "a minimum", "bonded_neighbours_Å": {"N7": "Al5 1.78, Al10 1.79, Al25 1.85", "Al10": "N12 1.78, N7 1.79, N24 1.85"}, "bader_charges_e": {"N7": -2.34, "Al10": 2.34}, "gap_eV": {"r²SCAN+rVV10": 4.03, "HSE06-D3(BJ)": 4.75}, "band_edges_from_the_vacuum_eV": {"r²SCAN+rVV10": {"highest_filled": -6.06, "lowest_empty": -2.03}, "HSE06-D3(BJ)": {"highest_filled": -6.55, "lowest_empty": -1.8}}, "dipole_e_Å": 0.78}, {"state": "the arriving gas", "is": "a molecule of AlCl₃", "lengths_Å": {"Al97–Cl98": 2.06}, "bonded_neighbours_Å": {"Al97": "Cl99 2.06, Cl98 2.06, Cl100 2.06", "Cl98": "Al97 2.06"}, "bader_charges_e": {"Al97": 2.36, "Cl98": -0.79}, "homo_lumo_gap_eV": {"r²SCAN+rVV10": 6.51, "HSE06-D3(BJ)": 7.16}}, {"state": "the adsorbed complex", "is": "a minimum off the path, the lowest that was found with the gas whole, which may lie at another site", "energy_eV": -3.87, "lengths_Å": {"Al97–Cl98": 2.1, "Al97–N12": 1.85, "Cl100–Al2": 2.33}, "bonded_neighbours_Å": {"Al2": "N4 1.80, N15 1.82, N32 1.90, Cl100 2.33", "N12": "Al97 1.85, Al10 1.86, Al13 1.88, Al30 1.97", "Al97": "N12 1.85, Cl98 2.10, Cl99 2.18, Cl100 2.19", "Cl98": "Al97 2.10", "Cl100": "Al97 2.19, Al2 2.33"}, "bader_charges_e": {"Al2": 2.4, "N12": -2.41, "Al97": 2.39, "Cl98": -0.81, "Cl100": -0.84, "sum over the atoms from the gas": -0.09}, "gap_eV": {"r²SCAN+rVV10": 3.66, "HSE06-D3(BJ)": 4.48}, "dipole_e_Å": 0.53, "other_bonds_since_the_reactants": "Al2–Cl100, N12–Al97 and Al14–Cl99 formed"}, {"state": "the path's start", "is": "a minimum", "energy_eV": -3.8, "lengths_Å": {"Al97–N7": 4.24, "Cl98–Al10": 5.12, "Al97–Cl98": 2.22}, "other_bonds_since_the_reactants": "Al9–Cl98, N11–Al97 and Al13–Cl100 formed"}, {"state": "saddle 1", "is": "a saddle", "lengths_Å": {"Al97–N7": 2.68, "Cl98–Al10": 4.34, "Al97–Cl98": 2.31}, "angles_deg": {"Cl98–Al97–N7": 68, "Al97–Cl98–Al10": 67}, "bonded_neighbours_Å": {"N7": "Al10 1.81, Al25 1.83, Al5 1.84", "Al10": "N12 1.77, N7 1.81, N24 1.85", "Al97": "Cl99 2.14, Cl100 2.15, Cl98 2.31, N11 2.33", "Cl98": "Al97 2.31, Al5 2.58"}, "bader_charges_e": {"N7": -2.33, "Al10": 2.34, "Al97": 2.33, "Cl98": -0.82, "sum over the atoms from the gas": -0.12}, "gap_eV": {"r²SCAN+rVV10": 2.87, "HSE06-D3(BJ)": 3.63}, "dipole_e_Å": 0.35, "other_bonds_since_the_reactants": "Al5–Cl98, N11–Al97 and Al13–Cl100 formed"}, {"state": "intermediate 1", "is": "a minimum", "energy_eV": -3.79, "lengths_Å": {"Al97–N7": 1.82, "Cl98–Al10": 4.1, "Al97–Cl98": 2.2}, "other_bonds_since_the_reactants": "Al5–Cl98, Al9–Cl99 and Al13–Cl100 formed"}, {"state": "intermediate 2", "is": "a minimum", "energy_eV": -3.8, "lengths_Å": {"Al97–N7": 1.84, "Cl98–Al10": 3.55, "Al97–Cl98": 2.1}, "bonded_neighbours_Å": {"N7": "Al97 1.84, Al10 1.86, Al5 1.92, Al25 1.95", "Al10": "N12 1.77, N24 1.83, N7 1.86", "Al97": "N7 1.84, Cl98 2.10, Cl100 2.18, Cl99 2.22", "Cl98": "Al97 2.10"}, "bader_charges_e": {"N7": -2.41, "Al10": 2.35, "Al97": 2.39, "Cl98": -0.81, "sum over the atoms from the gas": -0.09}, "gap_eV": {"r²SCAN+rVV10": 3.79, "HSE06-D3(BJ)": 4.59}, "dipole_e_Å": 0.57, "other_bonds_since_the_reactants": "Al5–Cl99 and Al9–Cl100 formed"}, {"state": "saddle 2", "is": "a saddle", "energy_eV": -2.36, "lengths_Å": {"Al97–N7": 1.82, "Cl98–Al10": 2.14, "Al97–Cl98": 4.11}, "angles_deg": {"Cl98–Al97–N7": 51, "Al97–Cl98–Al10": 61}, "bonded_neighbours_Å": {"N7": "Al97 1.82, Al5 1.91, Al25 1.92, Al10 2.02", "Al10": "N12 1.82, N24 1.94, N7 2.02, Cl98 2.14", "Al97": "N7 1.82, Cl100 2.10, Cl99 2.14, Al21 3.16", "Cl98": "Al10 2.14"}, "bader_charges_e": {"N7": -2.39, "Al10": 2.41, "Al97": 2.34, "Cl98": -0.84, "sum over the atoms from the gas": -0.16}, "gap_eV": {"r²SCAN+rVV10": 3.39, "HSE06-D3(BJ)": 4.12}, "dipole_e_Å": 0.55, "other_bonds_since_the_reactants": "Al5–Cl99, Al9–Cl100 and Al21–Al97 formed"}, {"state": "the path's end", "is": "a minimum", "energy_eV": -2.57, "lengths_Å": {"Al97–N7": 2.0, "Cl98–Al10": 2.14, "Al97–Cl98": 4.63}, "bonded_neighbours_Å": {"N7": "Al5 1.86, Al25 1.88, Al97 2.00, Al10 2.04", "Al10": "N12 1.83, N24 1.98, N7 2.04, Cl98 2.14", "Al97": "N7 2.00, N3 2.08, Cl100 2.15, Cl99 2.19", "Cl98": "Al10 2.14"}, "bader_charges_e": {"N7": -2.38, "Al10": 2.4, "Al97": 2.38, "Cl98": -0.84, "sum over the atoms from the gas": -0.12}, "gap_eV": {"r²SCAN+rVV10": 3.53, "HSE06-D3(BJ)": 4.31}, "dipole_e_Å": 0.34, "other_bonds_since_the_reactants": "N3–Al97, Al5–Cl99 and Al9–Cl100 formed"}]}, "structures": {"about": "Positions in Å of the reacting groups and the atoms that hold them, with the vacuum along +z. The slab is periodic in its plane, so two bonded atoms may be printed a cell apart. The minima and saddles are r²SCAN+rVV10's.", "the path's start": "N3 0.87 1.91 13.46; Al5 4.66 2.58 13.31; N7 4.50 4.35 13.47; Al9 0.77 4.90 13.43; Al10 6.13 5.08 13.31; N11 0.91 6.81 13.57; N12 6.29 6.85 13.48; Al13 4.62 7.56 13.46; Al21 1.81 2.50 11.98; N24 7.17 4.39 11.94; Al25 3.58 4.98 12.00; Al97 1.56 6.80 15.29; Cl98 1.56 4.60 15.58; Cl99 0.39 7.87 16.66; Cl100 3.68 7.20 15.60", "saddle 1": "N3 0.81 1.86 13.40; Al5 4.46 2.70 13.49; N7 4.41 4.55 13.46; Al9 0.65 4.90 13.18; Al10 6.10 5.15 13.29; N11 1.09 6.63 13.57; N12 6.33 6.89 13.49; Al13 4.66 7.58 13.45; Al21 1.78 2.46 11.95; N24 7.12 4.40 11.94; Al25 3.57 5.02 11.91; Al97 2.51 5.55 15.06; Cl98 2.79 3.27 15.37; Cl99 0.99 5.64 16.57; Cl100 3.91 7.09 15.62", "saddle 2": "N3 0.98 1.96 13.53; Al5 4.72 2.36 13.35; N7 4.34 4.22 13.55; Al9 0.68 5.17 13.40; Al10 6.20 4.99 13.64; N11 0.86 6.94 13.45; N12 6.19 6.79 13.44; Al13 4.62 7.58 13.29; Al21 1.82 2.50 11.95; N24 7.10 4.38 12.03; Al25 3.57 4.98 11.97; Al97 2.97 3.70 14.64; Cl98 6.92 4.37 15.56; Cl99 3.71 1.90 15.51; Cl100 1.56 4.82 15.70", "the path's end": "N3 1.10 2.04 13.54; Al5 4.74 2.36 13.40; N7 4.23 4.15 13.55; Al9 0.68 5.22 13.45; Al10 6.11 4.95 13.66; N11 0.86 6.99 13.45; N12 6.16 6.76 13.43; Al13 4.60 7.55 13.30; Al21 1.85 2.50 11.83; N24 7.09 4.38 12.04; Al25 3.57 4.97 11.99; Al97 2.58 3.30 14.29; Cl98 6.92 4.33 15.54; Cl99 3.66 1.78 15.43; Cl100 1.56 4.69 15.57"}, "run_times": ["relaxations with the learned potential PET-MAD and D3(BJ) (96 atoms): 29 s on 8 vCPUs (Intel Xeon).", "search for the step's paths with the learned potential PET-MAD and D3(BJ) (100 atoms): 3,905 s on 16 vCPUs (AMD EPYC).", "r²SCAN+rVV10 relaxation in VASP, with the learned potential PET-MAD choosing the steps, 4 runs (96 to 100 atoms): 349 to 449 s each on 32 vCPUs (AMD EPYC, Intel Xeon).", "r²SCAN+rVV10 single point in VASP, after a rough start in RPBE, 10 runs (96 to 100 atoms): 161 to 291 s each on 32 vCPUs (AMD EPYC, Intel Xeon).", "r²SCAN+rVV10 relaxation of a molecule in VASP, with the learned potential PET-MAD choosing the steps (4 atoms): 204 s on 8 vCPUs (AMD EPYC).", "r²SCAN+rVV10 single point of a molecule in VASP, after a rough start in RPBE (4 atoms): 111 s on 8 vCPUs (AMD EPYC).", "r²SCAN+rVV10 search for saddles and their ends in VASP, with the learned potential PET-MAD choosing the steps (100 atoms): 6,950 s on 32 vCPUs (AMD EPYC).", "rev-vdW-DF2 single point of a molecule in VASP, after a rough start in RPBE (4 atoms): 43 s on 8 vCPUs (AMD EPYC).", "RPBE single point of a molecule in VASP, after a rough start in RPBE (4 atoms): 27 s on 8 vCPUs (Intel Xeon).", "HSE06-D3(BJ) single point of a molecule in VASP, after a rough start in RPBE (4 atoms): 38 s on 8 vCPUs (AMD EPYC).", "rev-vdW-DF2 single point in VASP, after a rough start in RPBE, 6 runs (96 to 100 atoms): 207 to 296 s each on 16 vCPUs (AMD EPYC).", "RPBE single point in VASP, after a rough start in RPBE, 6 runs (96 to 100 atoms): 173 to 248 s each on 16 vCPUs (AMD EPYC, Intel Xeon).", "HSE06-D3(BJ) single point in VASP, after a rough start in RPBE, 6 runs (96 to 100 atoms): 965 to 2,299 s each on 32 vCPUs (AMD EPYC, Intel Xeon).", "r²SCAN+rVV10 force constants by finite differences in VASP, 6 runs (96 to 100 atoms): 2,882 to 4,632 s each on 32 vCPUs (AMD EPYC, Intel Xeon).", "r²SCAN+rVV10 force constants by finite differences in VASP (4 atoms): 644 s on 8 vCPUs (AMD EPYC)."]}